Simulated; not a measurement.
{"formula": "Sr3B2N4", "space_group": "Pm-3m", "property": "Bader charges", "method": {"name": "r²SCAN, with Bader's analysis of the density", "program": "our DFT code", "known_error": "In our tests on over 100 crystals, our DFT code's and VASP's mean charges of an element differed by 0.01 e in the median, and by about 0.3 e at most, in perchlorates, where our DFT code's match a calculation with all the electrons."}, "notes": ["A Bader charge is not an oxidation state: in a salt it's usually smaller, and in an alloy it also counts how the atoms share the space.", "Our own script averages the atoms' charges, and gives any maximum of the density on a bond between two like atoms of a non-metal or metalloid to those atoms.", "The remaining notes are on the crystal's structure and ground state.", "The gap in r²SCAN is typically 20 to 30% too narrow, by our tests."], "caution": "The crystal's structure or ground state is in some doubt; see the notes after the results.", "structure": {"cell": {"a": 7.635}, "sites": [["Sr", "1a", 0, 0, 0], ["Sr", "8g", 0.263, 0.263, 0.263], ["B", "3c", 0, 0.5, 0.5], ["B", "3d", 0.5, 0, 0], ["N", "6e", 0.325, 0, 0], ["N", "6f", 0.1753, 0.5, 0.5]], "relaxed_in": "r²SCAN", "starting_structure": "a calculated one from the Materials Project"}, "values": {"mean_charges_e": {"Sr": 1.56, "B": 2.1, "N": -2.21}, "mean_basin_volumes_Å3": {"Sr": 18.0, "B": 3.8, "N": 21.7}}, "ground_state": {"method": "r²SCAN", "program": "our DFT code", "energy_above_hull_meV_per_atom": 7, "magnetic_order": "none"}, "notes_on_the_results": {"notes": ["The remaining notes are on the crystal's structure and ground state.", "The crystal lies 7 meV per atom above another structure of this formula, one from OQMD in space group P2_12_12_1."]}, "run_times": {"this_property": ["Our DFT code, r²SCAN single point with Bader charges (27 atoms, 5×5×5 k-mesh): 18 s on 4 vCPUs (AMD EPYC)."]}}